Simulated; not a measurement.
{"formula": "Sc6RuPt5", "space_group": "Cmmm", "property": "relaxed structure and formation energy", "method": {"name": "r²SCAN", "program": "our DFT code", "known_error": "On alloys and other crystals with few anions or none in our tests, it missed measured formation enthalpies by 0.05 eV per atom and volumes by 1.5% on average. Its competing phases and elements may have used any of our builds. Put on one zero, their energies agreed within 0.13 meV per atom in nine of ten, but about one magnetic run in fifty ended in another state."}, "notes": ["A learned potential took the relaxation's first steps, and DFT finished it. No distortion of lower symmetry was looked for, except any that an order of spins or orbitals brings, so the crystal may be unstable against one.", "The values with spin–orbit coupling rest on a further run, with no atom moved. All the others leave it out. In our tests on six compounds, our DFT code and VASP differed by 0.01 eV per atom on average in the coupling's effect on the formation energy.", "The hull is built from a list of measured and predicted phases of these elements, in the same method. Most of those were relaxed by a learned potential and then loosely by DFT, which in a few left the potential's cell as it was.", "In our tests the cohesive energies of 22 transition metals missed by 0.4 eV per atom on average, and a compound carries its elements' errors in proportion.", "The states at the Fermi level are averaged over about 0.1 eV.", "A label such as Sc1 counts that element's sites, in the structure's order.", "The formation energy is relative to hcp Sc (ferromagnetic in r²SCAN, unlike the real metal; the moments lower that metal by about 40 meV per Sc atom), hcp Ru and fcc Pt.", "Our list of phases has no other structure of this formula, so none was compared."], "structure": {"cell": {"a": 4.627, "b": 13.889, "c": 6.51}, "sites": [["Sc", "4k", 0, 0, 0.2482], ["Sc", "8n", 0, 0.3347, 0.2481], ["Ru", "2b", 0.5, 0, 0], ["Pt", "2c", 0.5, 0, 0.5], ["Pt", "4i", 0, 0.1627, 0], ["Pt", "4j", 0, 0.1692, 0.5]], "relaxed_in": "r²SCAN", "before_relaxation": {"source": "a calculated one from the Alexandria database", "space_group": "Cmmm", "cell": {"a": 4.693, "b": 14.092, "c": 6.425}, "sites": [["Sc", "4k", 0, 0, 0.2478], ["Sc", "8n", 0, 0.3347, 0.2475], ["Ru", "2b", 0.5, 0, 0], ["Pt", "2c", 0.5, 0, 0.5], ["Pt", "4i", 0, 0.1625, 0], ["Pt", "4j", 0, 0.1684, 0.5]]}}, "values": {"formation_energy_eV_per_atom": -1.207, "energy_above_hull_meV_per_atom": 20, "cohesive_energy_eV_per_atom": 6.11, "band_gap_eV": 0.0, "states_at_fermi_level_per_eV_per_atom": 0.54, "unenhanced_sommerfeld_coefficient_mJ_per_K2_per_mol_of_atoms": 1.26, "density_g_per_cm3": 10.69, "volume_Å3_per_atom": 17.43, "magnetic_order": "none", "formation_energy_with_spin_orbit_eV_per_atom": -1.186, "band_gap_with_spin_orbit_eV": 0.0, "states_at_fermi_level_with_spin_orbit_per_eV_per_atom": 0.56, "dimensions_of_bonding": 3, "is_polar": false, "nearest_neighbours_Å": {"Sc–Pt": 2.78, "Sc–Ru": 2.81}, "neighbours": {"Sc1": "6 Pt (2 at 2.78, 2 at 2.84 and 2 at 2.87 Å), 2 Ru at 2.82 Å and 6 Sc (1 at 3.23, 4 at 3.26 and 1 at 3.28 Å)", "Sc2": "1 Ru at 2.81 Å, 7 Pt (4 at 2.82, 2 at 2.84 and 1 at 2.88 Å) and 6 Sc at 3.23 to 3.30 Å", "Ru": "8 Sc (4 at 2.81 and 4 at 2.82 Å) and 6 Pt (4 at 3.23 and 2 at 3.26 Å)", "Pt1": "8 Sc (4 at 2.82 and 4 at 2.84 Å), 2 Ru at 3.26 Å and 4 Pt at 3.30 Å", "Pt2": "8 Sc (2 at 2.78, 4 at 2.82 and 2 at 2.88 Å), 2 Ru at 3.23 Å and 4 Pt (2 at 3.26 and 2 at 3.35 Å)", "Pt3": "8 Sc (2 at 2.82, 4 at 2.84 and 2 at 2.87 Å) and 6 Pt (2 at 3.22, 2 at 3.26 and 2 at 3.30 Å)"}, "lowest_mixture_of_other_formulas": [{"formula": "ScPt", "space_group": "Cmcm", "share_of_atoms": 0.667, "formation_energy_eV_per_atom": -1.32, "structure_is_from": "OQMD"}, {"formula": "Sc2RuPt", "space_group": "P4/mmm", "share_of_atoms": 0.333, "formation_energy_eV_per_atom": -1.041, "structure_is_from": "Alexandria"}], "energy_above_that_mixture_meV_per_atom": 20}, "notes_on_the_results": {"notes": ["The ScPt in the mixture lies 15 meV per atom below a measured form, which is in space group Pm-3m (COD 1523662).", "No lower state came from starting with parallel or opposed spins."]}, "run_times": {"relaxation_and_ground_state": ["The learned potential PET-MAD, first guess at the structure, which DFT may not use (12 atoms): 11 s on 4 vCPUs (Intel Xeon).", "Our DFT code, r²SCAN single point, 6 runs (12 atoms): from 12 s (160 k-points, light settings) to 23 s (48 k-points, spin-polarised) on 4 vCPUs (AMD EPYC), summing to 1.8 min.", "Our DFT code, r²SCAN single point, 5 runs: from 9 s (12 atoms, 432 k-points) to 29 s (24 atoms, 96 k-points, spin-polarised, light settings) on 16 vCPUs (AMD EPYC), summing to 96 s.", "Our DFT code, r²SCAN relaxation, 2 runs (12 atoms): 15 s (200 k-points, 5 steps) and 21 s (432 k-points, 7 steps) on 16 vCPUs (AMD EPYC).", "Our DFT code, r²SCAN single point with band energies (12 atoms, 192 k-points, bands at 188 k-points): 10 s on 16 vCPUs (AMD EPYC).", "Our DFT code, r²SCAN single point with density of states (12 atoms, 135 k-points, 1,080-point k-mesh for the density of states): 10 s on 16 vCPUs (AMD EPYC).", "Our DFT code, r²SCAN+SOC single point with density of states (12 atoms, 135 k-points, 1,080-point k-mesh for the density of states): 43 s on 16 vCPUs (AMD EPYC).", "Together these used 60 vCPU-minutes."]}}